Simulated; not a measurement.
{"formula": "Y4Pd2InGe4", "space_group": "C2/m", "property": "optical response and colour of a metal", "method": {"name": "r²SCAN", "program": "dft", "known_error": "In our tests on 21 metals, its reflectance near 633 nm missed the measured one by 4 percentage points in the median, but by 19 to 28 in copper, TiN and AuAl₂, and in an earlier test by 38 in VN."}, "notes": ["The spectrum is that of independent particles, without local fields or spin–orbit coupling. The free electrons' damping isn't calculated, but taken as 0.1 eV. The transitions between bands are smeared by 0.1 eV, and their lifetimes, which would smooth peaks and dips, are left out.", "A reflectance is a flat surface's at normal incidence, and the colour is that of its mirror reflection in daylight. They and ε are means over polarisations. The film is free-standing and has that mean ε, and the sunlight is AM1.5G. The sphere is far smaller than the wavelength, and a value for a range is a mean over photon energy.", "The lowest plasmon is taken as the first energy at which ε₁ rises through zero with an ε₂ under 2, or under 5 if that zero is sharp. The strongest peak of energy loss can lie far higher. Over 8 eV ε₁ often grazes zero, so the plasmon can be many eV wide, and another zero could have counted. Its energy hasn't been tested against measurement."], "structure": {"cell": {"a": 15.818, "b": 4.249, "c": 7.153, "beta": 107.78}, "sites": [["Y", "4i", 0.3444, 0, 0.0763], ["Y", "4i", 0.4128, 0, 0.6197], ["Pd", "4i", 0.2191, 0, 0.6301], ["In", "2a", 0, 0, 0], ["Ge", "4i", 0.0621, 0, 0.6577], ["Ge", "4i", 0.1921, 0, 0.2386]], "relaxed_in": "r²SCAN", "starting_structure": "a calculated one, made by putting other elements into a structure from the Materials Project or the Crystallography Open Database and relaxing it with the learned potential PET-OMat"}, "values": {"unscreened_plasma_energy_of_free_electrons_eV": 2.18, "least_unscreened_plasma_energy_over_polarisations_eV": 1.56, "polarisation_of_plasmon_and_onset": "in the direction in which the crystal conducts best", "lowest_plasmon_eV": 14.71, "interband_onset_eV": null, "reflectance_percent": {"450 nm": 48, "550 nm": 51, "633 nm": 53, "650 nm": 53}, "permittivity_at_633_nm": {"ε1": 5.6, "ε2": 23}, "interband_ε2": {"0.5 eV": 39, "0.75 eV": 21, "1 eV": 16, "1.25 eV": 23, "1.5 eV": 24, "2 eV": 22, "3 eV": 15, "5 eV": 8.6}, "colour_CIELAB": {"L*": 77, "a*": 0, "b*": 3, "C*": 3}, "sunlight_absorbed_by_an_opaque_piece_percent": 49, "daylight_through_a_10_nm_film_percent": 22, "width_of_hyperbolic_range_eV": 0.0, "absorption_of_a_small_sphere_in_water_um2_per_um3": {"400 to 700 nm": 13, "700 to 1350 nm": 4.4}, "mean_interband_ε2_from_800_to_2500_nm": 23}, "ground_state": {"method": "r²SCAN", "program": "dft", "energy_above_hull_meV_per_atom": 0, "magnetic_order": "none"}, "notes_on_the_results": {"notes": ["The free electrons' plasma energy is 2.18 eV (2.8 along b, 2.0 at 51° from a and 1.6 at 33° from c). The plasmon is given for light polarised in the direction in which the crystal conducts best. That polarisation's ε₁ first rises through zero at 0.95 eV, but with an ε₂ of 16 that is too damped to count as a plasmon. The lowest zero that is sharp, or has little loss, is the plasmon at 14.71 eV.", "Up to 8 eV, the mean ε₂ of the transitions between bands has a local peak of 24 at 1.4 eV. For light polarised in the direction in which the crystal conducts best, the ε₂ of the transitions between bands is already over 1 at 0.3 eV, the lowest energy that is looked at, so no onset is given. A clear window, in which it stays under 1 just above the plasmon, is looked for only where the plasmon lies under 5 eV.", "At 633 nm, depending on the polarisation, the reflectance runs from 48 to 57%, a contrast of 9 points.", "The absorption of a small sphere of it in water has no strong, clear peak between 0.5 and 5 eV, but rises to 62 μm² per μm³ by 5 eV. The sphere's plasmon needs ε₁ near −3.5 and a small ε₂.", "From 2.40 eV to 3.66 eV, ε₁ is negative for one polarisation and positive for another, and that is the widest of several such stretches. But to count as hyperbolic it has to be larger in size than ε₂ in both, and no such range is 0.05 eV wide. Within that stretch it comes nearest at 2.72 eV, where ε is −3.9 + 18i at 21° from a and 4.7 + 13i along b."]}, "run_times": {"this_property": ["r²SCAN single point with independent-particle optics (11 atoms, 288 k-points, 96 empty bands, k·p interpolation between the k-points): 78 min on 4 vCPUs (AMD EPYC)."]}}